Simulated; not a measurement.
{"molecule": "V(vinyl)Cl3", "what": "How trichloro(vinyl)vanadium ionises, takes up an electron and breaks into ions, in the gas", "formula": "C2H3Cl3V", "ligands": {"vinyl": "vinyl"}, "about": "Each species is calculated as one molecule in vacuum, in its lowest form found. Molecules are chosen to fill series, and some have never been made.", "series": ["The ions of M(vinyl)Cl3, in the gas", "The ions of VCl3X, in the gas", "The ions of V(vinyl)₄₋ₙClₙ, in the gas", "Ions by the loss of vinyl from M(vinyl)Cl3, in the gas", "Ions by the loss of X from VCl3X, in the gas", "Ions by the loss of Cl from M(vinyl)Cl3, in the gas", "Ions by the loss of Cl from VCl3X, in the gas"], "method": {"program": "PySCF 2.15.1, with density fitting. Our own code converges most of its orbitals, by direct minimisation, moves the atoms, and does some of its sums in a faster order.", "structures": "Relaxed in ωB97X-D3(BJ) and def2-TZVP (def2-SVP on C and H past 12 atoms), with core potentials beyond Kr, and with diffuse s and p functions for an anion. Differences of its forces gave the harmonic vibrations. Hirshfeld's charges and spins rest on spherical, spin-restricted Hartree–Fock atoms in their ground configurations, with fractional fillings.", "search": "A neutral's shapes, conformers and spins were searched with the learned potential OrbMol-v2, and then with DFT. Each ion was relaxed in its likely spins, first in def2-SVP, from the neutral's structure, from forms that the potential proposed and, with up to 8 atoms, from stretched and bent ones. It's the lowest form that any start reached, even if its bonds changed. Other isomers weren't searched for, and may lie lower.", "energies": "Differences of single points on those structures, with all electrons and scalar relativity (X2C), in x2c-TZVPPall with diffuse s, p and d functions (on H, x2c-TZVPall with a diffuse s). Each electronic state is the lowest found in ωB97X-D3(BJ), and the other methods start from it. Open shells are unrestricted, and so is a singlet where that was found to lower it. The main method is ωB97M-V, whose VV10 term is added after convergence, and B2GP-PLYP is a double hybrid. Each species has the spin that is lowest in ωB97M-V, unless all three other functionals put another lower. PBE0, and r²SCAN more so, tend to spread a hole or an extra electron too widely, which makes such ions too stable. An anion counts only if it holds its electron, in ωB97M-V and at its own structure, since the energy of one that doesn't depends on the basis.", "CCSD(T)": "On BHandHLYP's determinant of the same state, in x2c-QZVPPall with diffuse s to f functions (on H, x2c-TZVPPall with diffuse s and p). The empty orbitals are cut to the natural ones with fillings over about 10⁻⁴, and MP2 adds the rest. The valence is correlated, with the outer core of groups 1 to 12 and the filled d shell of groups 13 and 14. It isn't extrapolated to a complete basis.", "shared_terms": "Every method's value includes the same spin–orbit shift, from two-component X2C with Boettger's screening, in a split-valence basis, with 30% exact and 70% non-collinear Slater exchange, whose spin part is scaled where a transition metal's spin would otherwise change. In tests that scaling itself lowered a state by up to 0.14 eV (2% of an ionisation energy), and which states had it isn't recorded. The shift can also miss much of a degenerate level's lowering, which matters most in small radicals of heavy metals. Adiabatic values and thresholds are for 0 K, with the same unscaled zero-point energies. Vertical ones have none. An affinity is positive where the anion lies below the neutral.", "neutrals_whose_search_was_refined_in_PBE0-D3(BJ)_in_dft": ["V(vinyl)Cl3", "VCl3", "C2H3"]}, "checks_against_measurements": ["On 24 measured vertical ionisation energies of transition metals' compounds (d⁰ and d¹⁰ halides and oxides, metallocenes and two carbonyls), ωB97M-V is off by a mean of 0.22 eV (2.3%), which passes the limit of 5% that was set beforehand, as do its trends. It had no case like this one, so this counts as unchecked.", "On 23 measured adiabatic ionisation energies of transition metals' compounds (small oxides, carbonyls, Cp compounds and three monofluorides), ωB97M-V is off by a mean of 0.22 eV (2.9%), which passes the limit of 5% that was set beforehand, as do its trends. It had no case like this one, so this counts as unchecked.", "On 36 measured adiabatic electron affinities of transition metals' compounds (mostly oxides and carbonyls, with only two halides), ωB97M-V is off by a mean of 0.20 eV (9.8%), which passes the limit of 12% that was set beforehand, as do its trends. It had no case like this one, so this counts as unchecked.", "On 14 measured vertical detachment energies (two thirds of them of metal halides' closed-shell anions), ωB97M-V is off by a mean of 0.13 eV (2.7%), but that is too few to judge. It gave no value for 1 more. Its mean signed error is -2.0%, and its largest is 0.22 eV. Its differences between related molecules are 17% off, and 5 of the 5 that are clearly not zero have the right sign. The other methods' mean errors are PBE0-D3(BJ) 11.1% on 14, r²SCAN-D4 15.0% on 14, B2GP-PLYP-D3(BJ) 5.4% on 14, CCSD(T) 1.2% on 14.", "On 16 measured thresholds of dissociative ionisation (of halomethanes, three hydrides and three carbonyls), ωB97M-V is off by a mean of 0.25 eV (2.1%), which passes the limit of 3% that was set beforehand, as do its trends. It had no case like this one, so this counts as unchecked.", "Vertical affinities and the other thresholds have no check of their own."], "check_of_the_search": "120 of these molecules, of up to 25 atoms, were drawn at random and calculated again from other starts, with twice the search. Of 63 main-group ones, 59 kept their ionisation energies and adiabatic affinity within 0.05 eV (about 0.5% of an ionisation energy), and in 1 a value changed by over 0.2 eV or only one search found the ion. Of 57 with a transition metal, 54 kept their ionisation energies and adiabatic affinity within 0.05 eV (about 0.5% of an ionisation energy), and in none a value changed by over 0.2 eV or only one search found the ion.", "check_in_a_second_code": "Psi4 1.11 repeated ωB97M-V's single points for 56 small molecules drawn at random, from its own first guess and with no search for the electronic state. Of 99 adiabatic ionisation energies and affinities, 88 agree within 0.02 eV (about 0.2% of an ionisation energy, or 1% of an affinity), and 9 differ by over 0.1 eV. In 8 of those Psi4's total energies are the higher, as they would be if it stopped in a higher state. The median difference is 0.3 meV. ", "doubts": ["Some of these results are doubtful; see the notes after them."], "ionisation": {"vertical_ionisation_energy": {"eV": {"ωB97M-V": 9.09, "PBE0-D3(BJ)": 8.86, "r²SCAN-D4": 8.34, "B2GP-PLYP-D3(BJ)": 8.16, "CCSD(T)": 8.55}, "agreement": "They agree on its sign, and span 0.93 eV (10% of ωB97M-V's).", "of_which_eV": {"spin–orbit": 0.0}}, "adiabatic_ionisation_energy": {"the_ion_is": "rearranged", "eV": {"ωB97M-V": 8.36, "PBE0-D3(BJ)": 8.44, "r²SCAN-D4": 8.75, "B2GP-PLYP-D3(BJ)": 8.78, "CCSD(T)": 8.79}, "agreement": "They agree on its sign, and span 0.43 eV (5% of ωB97M-V's).", "of_which_eV": {"zero-point": 0.06, "spin–orbit": 0.0}}, "the_ion's_relaxation_from_the_neutral's_structure_in_ωB97M-V_eV": -0.79, "the_orbital_that_is_emptied_in_ωB97M-V": {"percent_on": {"V 3d": 77, "Cl 3p": 19}, "rms_radius_Å": 1.3, "without_that_electron_it_is_a": "singlet"}, "notes": ["V(vinyl)Cl3⁺ has 1 new C–Cl contact at a bonding distance (1.76 Å).", "A spectrum is unlikely to show the adiabatic value, since that form is so unlike the neutral, and a barrier may lie between them.", "In the search's def2-SVP, the lowest form with the neutral's bonds is a singlet 0.8 eV higher, which may not be a minimum."]}, "attachment": {"vertical_electron_affinity": {"eV": {"ωB97M-V": 3.12, "PBE0-D3(BJ)": 2.93, "r²SCAN-D4": 2.62, "B2GP-PLYP-D3(BJ)": 2.72, "CCSD(T)": 2.85}, "agreement": "They agree on its sign, and span 0.50 eV (16% of ωB97M-V's).", "of_which_eV": {"spin–orbit": 0.0}}, "adiabatic_electron_affinity": {"eV": {"ωB97M-V": 3.64, "PBE0-D3(BJ)": 3.37, "r²SCAN-D4": 3.06, "B2GP-PLYP-D3(BJ)": 3.2, "CCSD(T)": 3.28}, "agreement": "They agree on its sign, and span 0.58 eV (16% of ωB97M-V's).", "of_which_eV": {"zero-point": 0.03, "spin–orbit": 0.0}}, "anion's_vertical_detachment_energy": {"eV": {"ωB97M-V": 4.06, "PBE0-D3(BJ)": 3.79, "r²SCAN-D4": 3.38, "B2GP-PLYP-D3(BJ)": 3.83, "CCSD(T)": 3.71}, "agreement": "They agree on its sign, and span 0.68 eV (17% of ωB97M-V's).", "of_which_eV": {"spin–orbit": 0.0}}, "the_ion's_relaxation_from_the_neutral's_structure_in_ωB97M-V_eV": -0.49, "the_extra_electron's_orbital_in_the_relaxed_anion_in_ωB97M-V": {"percent_on": {"V 3d": 77, "Cl 3p": 16, "C 2p": 5}, "rms_radius_Å": 1.4, "without_that_electron_it_is_a": "doublet"}}, "breaking": {"a_threshold_is": "The least energy that an electron has to bring, for two parts at rest in their lowest forms. An ion can appear later than that, since no barrier or rate of breaking is calculated, and attachment happens only at the molecule's resonances, which aren't calculated either. A negative threshold means that the step gives out energy. To break a bond into neutrals or an ion pair, an electron usually has to excite the molecule first, which can take several eV more than the energy given. Only the breaks that are listed were calculated, and another, such as one within a ligand or the loss of H2 or HX, may need less.", "breaks": [{"parts": [{"species": "VCl3", "name": "vanadium trichloride", "spins": {"VCl3": "triplet"}, "notes": ["Its ions weren't calculated here."]}, {"species": "C2H3", "name": "vinyl radical", "spins": {"C2H3": "doublet", "C2H3⁺": "singlet", "C2H3⁻": "singlet"}, "in_ωB97M-V_eV": {"adiabatic ionisation energy": 8.45, "adiabatic electron affinity": 0.7}}], "thresholds": [{"bond dissociation energy at 0 K": "V(vinyl)Cl3 → VCl3 + C2H3", "eV": {"ωB97M-V": 1.97, "PBE0-D3(BJ)": 2.07, "r²SCAN-D4": 2.28, "B2GP-PLYP-D3(BJ)": 2.36, "CCSD(T)": 2.32}, "agreement": "They agree on its sign, and span 0.39 eV (20% of ωB97M-V's).", "of_which_eV": {"zero-point": -0.14, "spin–orbit": 0.0}}, {"dissociative ionisation": "e⁻ + V(vinyl)Cl3 → VCl3 + C2H3⁺ + 2 e⁻", "eV": {"ωB97M-V": 10.42, "PBE0-D3(BJ)": 10.77, "r²SCAN-D4": 11.03, "B2GP-PLYP-D3(BJ)": 10.93, "CCSD(T)": 10.95}, "agreement": "They agree on its sign, and span 0.61 eV (6% of ωB97M-V's).", "of_which_eV": {"zero-point": -0.19, "spin–orbit": 0.0}, "dissociation_energy_of_V(vinyl)Cl3⁺_into_these_in_ωB97M-V_eV": 2.07}, {"dissociative attachment": "e⁻ + V(vinyl)Cl3 → VCl3 + C2H3⁻", "eV": {"ωB97M-V": 1.27, "PBE0-D3(BJ)": 1.55, "r²SCAN-D4": 1.82, "B2GP-PLYP-D3(BJ)": 1.76, "CCSD(T)": 1.66}, "agreement": "They agree on its sign, and span 0.55 eV (43% of ωB97M-V's).", "of_which_eV": {"zero-point": -0.16, "spin–orbit": 0.0}, "dissociation_energy_of_V(vinyl)Cl3⁻_into_these_in_ωB97M-V_eV": 4.91}]}, {"parts": [{"species": "V(vinyl)Cl2", "name": "dichloro(vinyl)vanadium", "spins": {"V(vinyl)Cl2": "triplet", "V(vinyl)Cl2⁺": "doublet", "V(vinyl)Cl2⁻": "quartet"}, "in_ωB97M-V_eV": {"adiabatic ionisation energy": 8.46, "adiabatic electron affinity, to V(vinyl)Cl2⁻ (rearranged)": 2.29}, "notes": ["V(vinyl)Cl2 has 1 further V–C contact at a bonding distance (2.24 Å) and 1 further V–H contact at a bonding distance (1.96 Å).", "V(vinyl)Cl2⁻ has 1 stretched or broken V–H bond (3.19 Å)."]}, {"species": "Cl", "name": "chlorine atom", "spins": {"Cl": "doublet", "Cl⁺": "triplet", "Cl⁻": "singlet"}, "in_ωB97M-V_eV": {"adiabatic ionisation energy": 12.99, "adiabatic electron affinity": 3.59}}], "thresholds": [{"bond dissociation energy at 0 K": "V(vinyl)Cl3 → V(vinyl)Cl2 + Cl", "eV": {"ωB97M-V": 3.02, "PBE0-D3(BJ)": 3.21, "r²SCAN-D4": 3.57, "B2GP-PLYP-D3(BJ)": 3.44, "CCSD(T)": 3.37}, "agreement": "They agree on its sign, and span 0.55 eV (18% of ωB97M-V's).", "of_which_eV": {"zero-point": -0.06, "spin–orbit": -0.04}}, {"dissociative ionisation": "e⁻ + V(vinyl)Cl3 → V(vinyl)Cl2⁺ + Cl + 2 e⁻", "eV": {"ωB97M-V": 11.47, "PBE0-D3(BJ)": 11.48, "r²SCAN-D4": 11.51, "B2GP-PLYP-D3(BJ)": 11.44, "CCSD(T)": 11.47}, "agreement": "They agree on its sign, and span 0.07 eV (1% of ωB97M-V's).", "of_which_eV": {"zero-point": -0.05, "spin–orbit": -0.04}, "dissociation_energy_of_V(vinyl)Cl3⁺_into_these_in_ωB97M-V_eV": 3.12}, {"dissociative ionisation": "e⁻ + V(vinyl)Cl3 → V(vinyl)Cl2 + Cl⁺ + 2 e⁻", "eV": {"ωB97M-V": 16.0, "PBE0-D3(BJ)": 16.19, "r²SCAN-D4": 16.6, "B2GP-PLYP-D3(BJ)": 16.33, "CCSD(T)": 16.27}, "agreement": "They agree on its sign, and span 0.60 eV (4% of ωB97M-V's).", "of_which_eV": {"zero-point": -0.06, "spin–orbit": -0.01}, "dissociation_energy_of_V(vinyl)Cl3⁺_into_these_in_ωB97M-V_eV": 7.65}, {"dissociative attachment": "e⁻ + V(vinyl)Cl3 → V(vinyl)Cl2⁻ (rearranged) + Cl", "eV": {"ωB97M-V": 0.73, "PBE0-D3(BJ)": 1.05, "r²SCAN-D4": 1.6, "B2GP-PLYP-D3(BJ)": 1.26, "CCSD(T)": 1.25}, "agreement": "They agree on its sign, and span 0.87 eV (119% of ωB97M-V's).", "of_which_eV": {"zero-point": -0.09, "spin–orbit": -0.04}, "dissociation_energy_of_V(vinyl)Cl3⁻_into_these_in_ωB97M-V_eV": 4.37}, {"dissociative attachment": "e⁻ + V(vinyl)Cl3 → V(vinyl)Cl2 + Cl⁻", "eV": {"ωB97M-V": -0.57, "PBE0-D3(BJ)": -0.31, "r²SCAN-D4": 0.0, "B2GP-PLYP-D3(BJ)": -0.06, "CCSD(T)": -0.15}, "agreement": "They leave its sign open, as one is within 0.05 eV of zero, and span 0.57 eV (100% of ωB97M-V's).", "of_which_eV": {"zero-point": -0.06, "spin–orbit": 0.0}, "dissociation_energy_of_V(vinyl)Cl3⁻_into_these_in_ωB97M-V_eV": 3.07}, {"ion pair": "e⁻ + V(vinyl)Cl3 → V(vinyl)Cl2⁺ + Cl⁻ + e⁻", "eV": {"ωB97M-V": 7.89, "PBE0-D3(BJ)": 7.96, "r²SCAN-D4": 7.94, "B2GP-PLYP-D3(BJ)": 7.94, "CCSD(T)": 7.95}, "agreement": "They agree on its sign, and span 0.07 eV (1% of ωB97M-V's).", "of_which_eV": {"zero-point": -0.05, "spin–orbit": 0.0}}]}], "notes": ["Some or all of the channels that give an ion of VCl3 are missing here, and they may need much less than those given."]}, "structures": [{"species": "V(vinyl)Cl3", "spin": "doublet", "⟨S²⟩_in_ωB97M-V": 0.76, "in_ωB97X-D3(BJ)": {"parts": [{"part": "V", "count": 1, "Hirshfeld_charge_e": 0.37, "Hirshfeld_spin": 0.97}, {"part": "vinyl", "count": 1, "distances_Å": {"V–C": 1.954}, "Hirshfeld_charge_e": -0.02, "Hirshfeld_spin": -0.02}, {"part": "Cl", "count": 1, "distances_Å": {"V–Cl": 2.149}, "Hirshfeld_charge_e": -0.13, "Hirshfeld_spin": 0.03}, {"part": "Cl", "count": 2, "distances_Å": {"V–Cl": 2.13}, "Hirshfeld_charge_e": -0.11, "Hirshfeld_spin": 0.01}], "angles_degrees": {"C–V–Cl": [102, 111], "Cl–V–Cl": [112, 118]}, "zero_point_energy_eV": 1.246, "atoms_Å": "V 0.000 0.000 0.000; C -1.564 -0.780 -2.264; C -0.804 0.195 -1.770; H -1.760 -1.696 -1.717; H -2.025 -0.695 -3.247; H -0.614 1.110 -2.329; Cl -0.524 -1.891 0.876; Cl -0.873 1.633 1.053; Cl 2.079 0.103 -0.453"}}, {"species": "V(vinyl)Cl3⁺", "spin": "triplet", "⟨S²⟩_in_ωB97M-V": 2.02, "spins_relaxed": ["singlet", "triplet"], "starts_relaxed": {"by the learned potential": 48, "by DFT": 5}, "in_ωB97X-D3(BJ)": {"parts": [{"part": "V", "count": 1, "Hirshfeld_charge_e": 0.47, "Hirshfeld_spin": 1.86}, {"part": "vinyl", "count": 1, "distances_Å": {"V–C": 2.331}, "Hirshfeld_charge_e": 0.38, "Hirshfeld_spin": 0.05}, {"part": "Cl", "count": 2, "distances_Å": {"V–Cl": 2.121}, "Hirshfeld_charge_e": -0.05, "Hirshfeld_spin": 0.04}, {"part": "Cl", "count": 1, "distances_Å": {"V–Cl": 2.399}, "Hirshfeld_charge_e": 0.25, "Hirshfeld_spin": 0.02}], "angles_degrees": {"C–V–Cl": [44, 99, 123], "Cl–V–Cl": [116, 117, 127]}, "zero_point_energy_eV": 1.302, "atoms_Å": "V 0.000 0.000 0.000; C -0.909 -0.573 -2.272; C 0.009 0.398 -2.296; H -0.666 -1.616 -2.089; H -1.938 -0.322 -2.513; H -0.148 1.435 -2.567; Cl -0.869 -1.730 0.866; Cl -0.696 1.880 0.676; Cl 1.646 0.060 -1.744"}}, {"species": "V(vinyl)Cl3⁻", "spin": "triplet", "⟨S²⟩_in_ωB97M-V": 2.02, "spins_relaxed": ["singlet", "triplet"], "starts_relaxed": {"by the learned potential": 28, "by DFT": 3}, "in_ωB97X-D3(BJ)": {"parts": [{"part": "V", "count": 1, "Hirshfeld_charge_e": 0.25, "Hirshfeld_spin": 1.84}, {"part": "vinyl", "count": 1, "distances_Å": {"V–C": 2.031}, "Hirshfeld_charge_e": -0.29, "Hirshfeld_spin": 0.02}, {"part": "Cl", "count": 3, "distances_Å": {"V–Cl": 2.261}, "Hirshfeld_charge_e": -0.31, "Hirshfeld_spin": 0.05}], "angles_degrees": {"C–V–Cl": [106, 108], "Cl–V–Cl": [111, 112]}, "zero_point_energy_eV": 1.218, "atoms_Å": "V 0.000 0.000 0.000; C -1.650 -0.807 -2.371; C -0.874 0.134 -1.829; H -1.867 -1.734 -1.844; H -2.102 -0.702 -3.359; H -0.703 1.038 -2.423; Cl -0.590 -1.984 0.910; Cl -0.768 1.750 1.198; Cl 2.223 0.153 -0.351"}}], "notes_on_the_results": {"doubts": ["ωB97M-V is 0.54 eV from CCSD(T) for the vertical ionisation energy (and over 0.35 eV for the adiabatic electron affinity, the adiabatic ionisation energy and 6 thresholds), so the main value is unsure.", "CCSD(T) is unsure, since its triples move it by 1.04 eV for e⁻ + V(vinyl)Cl3 → V(vinyl)Cl2⁻ (rearranged) + Cl (and over 0.6 eV for the vertical electron affinity, the adiabatic electron affinity, the anion's vertical detachment energy, the vertical ionisation energy and 5 more thresholds).", "The methods disagree on the spin of V(vinyl)Cl2⁺: the quartet is lower in ωB97M-V, by up to 0.05 eV. The relaxed V(vinyl)Cl2⁺ is taken as the doublet in every method.", "In the reference determinant of B2GP-PLYP-D3(BJ), V(vinyl)Cl3 at the anion's structure is a mixture of spins (⟨S²⟩ is 0.98, against 0.75 for a pure doublet), which makes B2GP-PLYP-D3(BJ) less sure.", "In r²SCAN-D4, B2GP-PLYP-D3(BJ) and CCSD(T) the adiabatic ionisation energy is above the vertical one, by up to 0.56 eV in electronic energy, which a method's own lowest structures and states couldn't give. These are single points on ωB97X-D3(BJ)'s, so at least one of the two values is poor there."]}, "run_times": ["ωB97X-D3(BJ) relaxations of a neutral species, with its vibrations, and its single points in four functionals and with spin–orbit coupling, and its ions at that structure, its Hartree–Fock orbitals and its dipole in small fields, in PySCF (9 atoms): 982 s on 8 vCPUs (AMD EPYC).", "CCSD(T) in a quadruple-zeta basis, in PySCF, 13 runs (4 to 9 atoms): 514 to 7,419 s each on 16 vCPUs (AMD EPYC, Intel Xeon).", "search over the ions' shapes, conformers and spins, with the learned potential OrbMol-v2, 3 runs (5 to 9 atoms): 46 to 47 s each on 4 vCPUs (AMD EPYC).", "ωB97X-D3(BJ) relaxations of a cation, with its vibrations, and its single points in four functionals and with spin–orbit coupling, in PySCF (9 atoms): 1,408 s on 8 vCPUs (AMD EPYC).", "ωB97X-D3(BJ) relaxations of an anion, with its vibrations, and its single points in four functionals and with spin–orbit coupling, in PySCF (9 atoms): 1,681 s on 8 vCPUs (AMD EPYC).", "ωB97X-D3(BJ) relaxations of a neutral species, with its vibrations, and its single points in four functionals and with spin–orbit coupling, in PySCF (4 atoms): 409 s on 4 vCPUs (Intel Xeon).", "ωB97X-D3(BJ) relaxations of a neutral species, with its vibrations, and its single points in four functionals and with spin–orbit coupling, and its ions at that structure, its Hartree–Fock orbitals and its dipole in small fields, in PySCF, 3 runs (1 to 8 atoms): 20 to 2,854 s each on 4 vCPUs (AMD EPYC).", "CCSD(T) in a quadruple-zeta basis, in PySCF, 6 runs (1 to 5 atoms): 6 to 20 s each on 4 vCPUs (AMD EPYC).", "ωB97X-D3(BJ) relaxations of a cation, with its vibrations, and its single points in four functionals and with spin–orbit coupling, in PySCF, 3 runs (1 to 8 atoms): 14 to 1,665 s each on 4 vCPUs (AMD EPYC).", "ωB97X-D3(BJ) relaxations of an anion, with its vibrations, and its single points in four functionals and with spin–orbit coupling, in PySCF, 3 runs (1 to 8 atoms): 13 to 2,981 s each on 4 vCPUs (AMD EPYC).", "search over shapes, conformers and spins, with the learned potential OrbMol-v2 (8 atoms): 29 s on 4 vCPUs (AMD EPYC)."]}